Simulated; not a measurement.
{"formula": "La2CuMnS5", "space_group": "Cmc2_1", "property": "orbital make-up of the electronic states", "method": {"name": "r²SCAN, with Löwdin's projections of the states", "program": "our DFT code", "known_error": "In our tests on 61 crystals, our DFT code and VASP agreed within 0.05 eV on a centre and 1 point on a share nine times in ten, but another choice of orbitals often changes a share by 10 to 60% of itself, and typically moves a centre by 0.1 eV, or by 0.3 for an early metal's d and 0.7 for a metal's p."}, "notes": ["Our DFT code projects the states on free atoms' orbitals, made orthogonal by Löwdin's method, and our own script averages over energy, so counts and shares are approximate.", "A shell's centre is the mean energy of the middle 80% of its filled states, over all its element's atoms, and its marks are the means around their 10% and 90% points. Its count includes its share of the bonds, so a formally empty shell has one too.", "Energies are from the Fermi level, and states are counted down to −12 eV, or −17 for La 5d and S 3p. A shell may have gaps between its marks, so its centre is a mean and needn't be a level. Weight in a distant band can pull a mark far out, and the centre too.", "Densities of states are of both spins, and are converged to about 5%, except beside narrow peaks and in dips. Those at the Fermi level are averaged over about 0.1 eV, so beside a steep edge they take in its tail.", "The rest of the states lies in shells that aren't named, such as most elements' outer s, or in no orbital, as between the atoms. Most metals' empty p shells aren't projected on, so their neighbours' counts and shares take in part of that weight.", "The d shell of La is wide enough to take in part of the neighbours' states, so its weight in the filled states and at the Fermi level can be too high.", "The f shell of La is empty in the free atom, so its count is mixed in from other states, and its weight in the filled states and at the Fermi level depends much on the projection.", "The remaining notes are on the crystal's structure and ground state.", "Without a U, r²SCAN can turn an insulating sulfide or selenide with moments into a metal, as r²SCAN did GaV₄S₈ in our tests, though most such metals had no gap in HSE06 either.", "r²SCAN can give a metal moments that are too large, or that the real one lacks, and can choose the wrong order."], "values": {"filled_shells": {"La 5d": {"electrons_per_atom": 1.8, "centre_eV": null, "lower_mark_eV": null, "upper_mark_eV": -1.5}, "La 4f": {"electrons_per_atom": 0.2, "centre_eV": -2.14, "lower_mark_eV": -3.9, "upper_mark_eV": -0.6}, "Cu 3d": {"electrons_per_atom": 9.6, "centre_eV": -2.23, "lower_mark_eV": -3.9, "upper_mark_eV": -0.7}, "Mn 3d": {"electrons_per_atom": 5.3, "centre_eV": -3.35, "lower_mark_eV": -4.6, "upper_mark_eV": -1.4}, "S 3p": {"electrons_per_atom": 4.8, "centre_eV": -3.07, "lower_mark_eV": -4.9, "upper_mark_eV": -1.0}}, "states_at_the_fermi_level_per_eV_per_atom": 0.35, "mean_states_per_eV_per_atom_in_ranges_from_the_fermi_level": {"−1.5 to 0 eV": 0.56, "−0.3 to 0 eV": 0.37, "0 to 0.3 eV": 0.35, "0 to 1.5 eV": 0.11}, "shares_at_the_fermi_level_percent": {"S 3p": 52, "Cu 3d": 18, "Mn 3d": 17, "La 5d": 6, "La 4f": 2, "the rest": 5}, "states_at_the_fermi_level_per_eV_per_atom_of_its_element": {"La 5d": 0.1, "La 4f": 0.024, "Cu 3d": 0.58, "Mn 3d": 0.53, "S 3p": 0.33}}, "structure": {"cell": {"a": 3.935, "b": 16.608, "c": 11.478}, "sites": [["La", "4a", 0, 0.1156, 0], ["La", "4a", 0, 0.1289, 0.3886], ["Cu", "4a", 0, 0.4358, 0.2461], ["Mn", "4a", 0, 0.2002, 0.6807], ["S", "4a", 0, 0.0585, 0.648], ["S", "4a", 0, 0.2885, 0.0355], ["S", "4a", 0, 0.3062, 0.3359], ["S", "4a", 0, 0.3495, 0.691], ["S", "4a", 0, 0.4982, 0.9203]], "relaxed_in": "r²SCAN", "starting_structure": "a calculated one from the Alexandria database"}, "ground_state": {"method": "r²SCAN", "program": "our DFT code", "energy_above_hull_meV_per_atom": 43, "magnetic_order": "ferromagnetic"}, "notes_on_the_results": {"notes": ["Part of La 5d lies far down, among the s bands, which pull its lower mark down to −12.6 eV, and can pull its centre too, which comes out at −4.30 eV, so neither is given as a value.", "Within 1.5 eV of the Fermi level the density of states, per eV and atom and averaged over about 0.1 eV, is highest (0.80) at the lower end of that range. Unaveraged, it is under 0.002, as in a gap or a very light band, from about +0.37 to +0.62 eV."]}, "run_times": {"this_property": ["Our DFT code, r²SCAN single point with density of states (18 atoms, 243 k-points, 1,734-point k-mesh for the density of states, spin-polarised): 8.2 min on 16 vCPUs (AMD EPYC)."]}}